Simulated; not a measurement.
{"formula": "Ac2CuO4", "space_group": "I4/mmm", "property": "band gap", "method": {"name": "HSE06, without phonons or spin–orbit coupling, but for the values that name the coupling", "program": "dft", "known_error": "In our tests on nine magnetic oxides of copper, HSE06's gap was always wider than the measured one, by 1.4 eV on average."}, "notes": ["Whether the gap is direct is judged in the zone of the magnetic cell, which is twice as large as the crystal's primitive cell and folds its bands.", "That is with the moments along c, and is only an estimate, since a magnet's band edges may be other states in the two methods.", "The remaining notes are on the crystal's structure and ground state.", "r²SCAN can choose the wrong magnetic order, or give one to a crystal that really has none."], "values": {"band_gap_eV": 1.75, "gap_type": "indirect", "least_direct_gap_eV": 2.11, "band_gap_with_spin_orbit_eV": 1.74, "sizes_of_the_largest_moments_within_atomic_spheres_μB": {"Cu": 0.65}}, "structure": {"cell": {"a": 4.085, "c": 13.228}, "sites": [["Cu", "2a", 0, 0, 0], ["Ac", "4e", 0, 0, 0.3527], ["O", "4c", 0, 0.5, 0], ["O", "4d", 0, 0.5, 0.25]], "relaxed_in": "r²SCAN", "starting_structure": "a calculated one, made by putting other elements into a structure from the Materials Project or the Crystallography Open Database and relaxing it with the learned potential PET-OMat"}, "ground_state": {"method": "r²SCAN", "program": "dft", "energy_above_hull_meV_per_atom": 36, "band_gap_eV": 0.08, "band_gap_with_spin_orbit_eV": 0.07, "magnetic_order": "antiferromagnetic"}, "notes_on_the_results": {"notes": ["The gap with spin–orbit coupling is HSE06's, less the 0.01 eV that the coupling takes from the gap in r²SCAN on this structure.", "The coupling changes the ground state's gap by at most a third, and on average narrows its direct gaps by under a third of the least one, so the bands are taken not to be inverted by it.", "The remaining notes are on the crystal's structure and ground state.", "The crystal lies 36 meV per atom above another structure of this formula, one from our own calculations in space group I4/mmm too but with its atoms arranged differently."]}, "run_times": {"this_property": ["HSE06 single point with band energies, 3 runs (14 atoms, 36 k-points, spin-polarised): from 60 s (bands at 15 k-points) to 65 s (bands at 14 k-points) on 32 vCPUs (Intel Xeon), summing to 3.1 min."]}}